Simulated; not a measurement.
{"formula": "Ag2RhF5", "space_group": "Cmcm", "property": "refractive index and optical absorption", "method": {"name": "r²SCAN by independent particles, moved to HSE06's gap, without excitons, local fields, phonons or spin–orbit coupling", "program": "dft"}, "notes": ["If this gap lies between the filled and the empty d levels of Rh, excitations within that shell can absorb light far below it.", "The onsets share the error of HSE06's gap. In our tests on 13 compounds of Ru, Rh or Os without moments, to which it gave under 2.3 eV, HSE06's gap was always wider than the measured one, by 0.35 eV on average.", "Coordinates of k are in the reciprocal axes of the conventional cell.", "The remaining notes are on the crystal's structure and ground state.", "r²SCAN puts Cu's and Ag's filled d levels too high, so such a compound's gap is typically 1 to 2 eV too narrow, and can close."], "caution": "Some of these results are doubtful; see the notes after them.", "structure": {"cell": {"a": 3.992, "b": 12.579, "c": 10.176}, "sites": [["Ag", "8f", 0, 0.1298, 0.1046], ["Rh", "4c", 0, 0.838, 0.25], ["F", "4c", 0, 0.3182, 0.25], ["F", "8f", 0, 0.0522, 0.6137], ["F", "8f", 0, 0.2732, 0.6113]], "relaxed_in": "r²SCAN", "starting_structure": "a calculated one from the Alexandria database"}, "values": {"refractive_index_at_long_wavelengths": 1.77, "electronic_permittivity": 3.13, "refractive_index_at_589_nm": 1.84, "refractive_index_at_589_nm_by_polarisation": {"along a": 1.91, "along b": 1.83, "along c": 1.79}, "birefringence_at_long_wavelengths": 0.042, "birefringence_at_589_nm": 0.118, "abbe_number": null, "onset_of_direct_absorption_at_1_per_μm_eV": 2.82, "onset_above_band_gap_eV": 0.26, "onset_of_direct_absorption_at_10_per_μm_eV": 3.07, "direct_absorption_at_589_nm_per_μm": 0, "efficiency_of_an_ideal_solar_cell_0.5_μm_thick_by_direct_absorption_percent": 7.1}, "ground_state": {"method": "r²SCAN", "program": "dft", "energy_above_hull_meV_per_atom": 61, "magnetic_order": "none"}, "notes_on_the_results": {"notes": ["The shift to HSE06's gap, of 1.67 eV, is probably set by d or f levels. It would then be false for the other transitions, and this spectrum far from the real one.", "Every transition is moved up by 1.67 eV, which makes the least direct gap 2.68 eV, as in HSE06. The band gap in HSE06 is 2.56 eV, and without phonons nothing is absorbed between the two.", "The transition across r²SCAN's least direct gap, at a point near k = (0, 1, 0.33), is forbidden or nearly so: its Kane energy 2|p|²/m is under 0.01 eV. No transition at that point up to 3.0 eV higher has a mean Kane energy of 1 eV.", "Some polarisation reaches 1 per μm at 2.72 eV, and at 3.48 eV all of them do, a spread of 0.77 eV. By axis, it is first reached at 2.82 eV along a, 2.72 eV along b and 3.48 eV along c.", "Up to 10 eV, the mean ε₂, smoothed, has 5 peaks, of which the lowest in energy and the most prominent are 1.1 at 3.1 eV, 0.96 at 3.8 eV, 2.5 at 5.6 eV and 3.6 at 9.0 eV.", "The mean index rises by 0.0914 from 656 to 486 nm, for an Abbe number of 9.2, which doesn't count, since the crystal absorbs at or near those wavelengths.", "Sunlight (AM1.5G) offers 5.5 mA/cm² above the band gap of 2.56 eV, of which a film 500 nm thick on a mirror, with no reflection at its front, absorbs 3.4 by direct transitions. With only the radiative loss of a perfect absorber with that gap, a film's efficiency would be 7.1%. That is as uncertain as the absorption near the edge.", "The shift exceeds the gap that it corrects, so the strength of the absorption near the edge is uncertain."], "on_the_method": {"known_error": "In our test on pyrite, in which so large a shift was set by d levels, this method put the edge of absorption over 1 eV too high."}}, "run_times": {"this_property": ["HSE06 single point with band energies (16 atoms, 81 k-points, bands at 8 k-points): 54 s on 16 vCPUs (AMD EPYC).", "r²SCAN single point with independent-particle optics, 2 runs (16 atoms, 144 k-points): 31 s (1 k-point for the optics, 32 empty bands) and 10 min (63 empty bands) on 4 vCPUs (AMD EPYC).", "Together these used 57 vCPU-minutes."]}}